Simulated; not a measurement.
{"formula": "Mg4Au2Ga3", "space_group": "P-1", "property": "relaxed structure and formation energy", "method": {"name": "r²SCAN", "program": "our DFT code", "known_error": "On alloys and other crystals with few anions or none in our tests, it missed measured formation enthalpies by 0.05 eV per atom and volumes by 1.5% on average. Its competing phases and elements may have used any of our builds. Put on one zero, their energies agreed within 0.13 meV per atom in nine of ten, but about one magnetic run in fifty ended in another state."}, "notes": ["The values with spin–orbit coupling rest on a further run, with no atom moved. All the others leave it out. In our tests on six compounds, our DFT code and VASP differed by 0.01 eV per atom on average in the coupling's effect on the formation energy.", "The hull is built from a list of measured and predicted phases of these elements, in the same method. Most of those were relaxed by a learned potential and then loosely by DFT, which in a few left the potential's cell as it was.", "In our tests the cohesive energies of 22 transition metals missed by 0.4 eV per atom on average, and a compound carries its elements' errors in proportion.", "The states at the Fermi level are averaged over about 0.1 eV.", "A label such as Mg1 counts that element's sites, in the structure's order.", "The formation energy is relative to hcp Mg, fcc Au and α-Ga.", "Our list of phases has no other structure of this formula, so none was compared."], "structure": {"cell": {"a": 4.457, "b": 5.458, "c": 7.469, "alpha": 106.77, "beta": 100.15, "gamma": 93.13}, "sites": [["Mg", "2i", 0.2228, 0.2216, 0.4207], ["Mg", "2i", 0.3947, 0.6501, 0.8534], ["Au", "2i", 0.336, 0.1062, 0.7635], ["Ga", "1a", 0, 0, 0], ["Ga", "2i", 0.1807, 0.6691, 0.3023]], "relaxed_in": "r²SCAN", "before_relaxation": {"source": "a calculated one from the Alexandria database", "space_group": "P-1", "cell": {"a": 4.528, "b": 5.546, "c": 7.549, "alpha": 108.84, "beta": 101.24, "gamma": 92.96}, "sites": [["Mg", "2i", 0.2235, 0.2321, 0.4195], ["Mg", "2i", 0.4024, 0.6532, 0.8568], ["Au", "2i", 0.3421, 0.0953, 0.7515], ["Ga", "1a", 0, 0, 0], ["Ga", "2i", 0.17, 0.6695, 0.2981]]}}, "values": {"formation_energy_eV_per_atom": -0.288, "energy_above_hull_meV_per_atom": 82, "cohesive_energy_eV_per_atom": 2.75, "band_gap_eV": 0.0, "states_at_fermi_level_per_eV_per_atom": 0.28, "unenhanced_sommerfeld_coefficient_mJ_per_K2_per_mol_of_atoms": 0.65, "density_g_per_cm3": 6.83, "volume_Å3_per_atom": 18.91, "magnetic_order": "none", "formation_energy_with_spin_orbit_eV_per_atom": -0.301, "band_gap_with_spin_orbit_eV": 0.0, "states_at_fermi_level_with_spin_orbit_per_eV_per_atom": 0.27, "dimensions_of_bonding": 3, "is_polar": false, "nearest_neighbours_Å": {"Au–Ga": 2.61, "Mg–Au": 2.77}, "neighbours": {"Mg1": "3 Au (1 at 2.78, 1 at 2.86 and 1 at 2.98 Å), 5 Ga at 2.83 to 2.98 Å and 3 Mg (1 at 3.09, 1 at 3.33 and 1 at 3.36 Å)", "Mg2": "3 Au (1 at 2.77, 1 at 2.80 and 1 at 2.83 Å), 4 Ga at 2.79 to 3.05 Å and 4 Mg at 3.09 to 3.36 Å", "Au": "4 Ga (3 at 2.61 to 2.70 and 1 at 3.34 Å) and 6 Mg at 2.77 to 2.98 Å", "Ga1": "4 Au (2 at 2.67 and 2 at 3.34 Å), 6 Mg (2 at 2.79, 2 at 2.98 and 2 at 3.05 Å) and 2 Ga at 3.30 Å", "Ga2": "2 Au at 2.61 and 2.70 Å, 6 Mg at 2.82 to 2.98 Å and 1 Ga at 3.30 Å"}, "lowest_mixture_of_other_formulas": [{"formula": "Mg5Au3", "space_group": "I4/mcm", "share_of_atoms": 0.381, "formation_energy_eV_per_atom": -0.542, "structure_is_from": "Alexandria"}, {"formula": "MgGa2", "space_group": "P6_3/mmc", "share_of_atoms": 0.381, "formation_energy_eV_per_atom": -0.149, "structure_is_from": "the Materials Project"}, {"formula": "MgAuGa", "space_group": "P-62m", "share_of_atoms": 0.238, "formation_energy_eV_per_atom": -0.447, "structure_is_from": "the Materials Project"}], "energy_above_that_mixture_meV_per_atom": 82}, "notes_on_the_results": {"notes": ["DFT reaches this structure both by itself and after a learned potential has taken the relaxation's first steps. No distortion of lower symmetry was looked for, except any that an order of spins or orbitals brings, so the crystal may be unstable against one.", "No moments survive from a start with parallel spins."]}, "run_times": {"relaxation_and_ground_state": ["The learned potential PET-MAD, first guess at the structure, which DFT may not use (9 atoms): 17 s on 4 vCPUs (Intel Xeon).", "Our DFT code, r²SCAN single point, 3 runs (9 atoms): from 18 s (200 k-points, light settings) to 19 s (60 k-points, spin-polarised) on 4 vCPUs (AMD EPYC), summing to 56 s.", "Our DFT code, r²SCAN single point, 5 runs (9 atoms): from 8 s (216 k-points, light settings) to 15 s (576 k-points) on 16 vCPUs (AMD EPYC), summing to 59 s.", "Our DFT code, r²SCAN relaxation, 5 runs (9 atoms): from 13 s (96 k-points, 5 steps) to 44 s (588 k-points, 9 steps) on 16 vCPUs (AMD EPYC), summing to 2.2 min.", "Our DFT code, r²SCAN single point with band energies (9 atoms, 300 k-points, bands at 706 k-points): 40 s on 16 vCPUs (AMD EPYC).", "Our DFT code, r²SCAN single point with density of states (9 atoms, 120 k-points, 960-point k-mesh for the density of states): 12 s on 16 vCPUs (AMD EPYC).", "Our DFT code, r²SCAN+SOC single point with density of states (9 atoms, 120 k-points, 960-point k-mesh for the density of states): 49 s on 16 vCPUs (AMD EPYC).", "Together these used 82 vCPU-minutes."]}}